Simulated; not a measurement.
{"formula": "WMo2Te2Se2S2", "space_group": "P3m1", "property": "spin–orbit splittings at the band edges", "method": {"name": "r²SCAN with spin–orbit coupling", "program": "dft", "known_error": "In our tests on 11 semiconductors with no atom heavier than tellurium, r²SCAN's split-off energies were typically 5% under the measured ones (in Carrier and Wei, arXiv:cond-mat/0403409), while its gaps are usually too narrow, and its spin splittings have had only one test against measurement (Sakano et al., arXiv:1205.3005)."}, "notes": ["The bands, and so the gap, were made self-consistent with spin–orbit coupling, with no atom moved."], "caution": "The crystal's structure or ground state is in some doubt; see the notes after the results.", "structure": {"cell": {"a": 3.324, "c": 20.587}, "sites": [["W", "1a", 0, 0, 0], ["Mo", "1a", 0, 0, 0.3564], ["Mo", "1b", "1/3", "2/3", 0.6925], ["Te", "1b", "1/3", "2/3", 0.265], ["Te", "1b", "1/3", "2/3", 0.4478], ["Se", "1a", 0, 0, 0.6122], ["Se", "1a", 0, 0, 0.7726], ["S", "1b", "1/3", "2/3", 0.0735], ["S", "1b", "1/3", "2/3", 0.9265]], "relaxed_in": "r²SCAN+rVV10", "starting_structure": "a calculated one from the Alexandria database"}, "values": {"r²SCAN_gap_without_the_coupling_eV": 0.0, "r²SCAN_gap_with_the_coupling_eV": 0.0}, "ground_state": {"method": "r²SCAN+rVV10", "program": "dft", "energy_above_hull_meV_per_atom": 70, "magnetic_order": "none"}, "notes_on_the_results": {"notes": ["With the coupling any gap is under 0.05 eV in this functional, so there are no band edges to tell of.", "HSE06 with the coupling keeps a gap, of 0.12 eV.", "The remaining notes are on the crystal's structure and ground state.", "In r²SCAN+rVV10, a gap as narrow as this crystal's is often half the real one, or less."]}, "run_times": {"this_property": ["r²SCAN single point, 2 runs (9 atoms): 11 s (98 k-points) and 28 s (242 k-points) on 4 vCPUs (AMD EPYC).", "r²SCAN single point with band energies, 3 runs (9 atoms, 144 k-points): from 14 s (bands at 11 k-points) to 31 s (bands at 106 k-points) on 4 vCPUs (AMD EPYC), summing to 66 s.", "r²SCAN single point with band energies (9 atoms, 144 k-points, bands at 483 k-points): 39 s on 16 vCPUs (AMD EPYC).", "r²SCAN+SOC single point with band energies (9 atoms, 144 k-points, with a search for the band edges over many further k-points): 50 s on 16 vCPUs (AMD EPYC).", "Together these used 31 vCPU-minutes."]}}